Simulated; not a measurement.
{"formula": "K2UNp2S6", "space_group": "C2/m", "property": "relaxed structure and formation energy", "method": {"name": "r²SCAN+rVV10", "program": "dft", "known_error": "On compounds of Pa to Cm in our tests, with or without rVV10, it missed over 50 measured formation enthalpies by 0.07 to 0.08 eV per atom and 147 volumes by 2.2% on average."}, "notes": ["A learned potential took the relaxation's first steps, and DFT finished it. No distortion of lower symmetry was looked for, except any that an order of spins or orbitals brings, so the crystal may be unstable against one.", "The hull is built from a list of measured and predicted phases of these elements, in the same method. Most of those were relaxed by a learned potential and then loosely by DFT, which in a few left the potential's cell as it was.", "In our tests the cohesive energies of Th to Cm missed by up to 1 eV per atom.", "A label such as S1 counts that element's sites, in the structure's order.", "The formation energy is relative to bcc K, α-U, α-Np and orthorhombic S₈.", "Our list of phases has no other structure of this formula, so none was compared.", "A partly filled 5f shell has several states in r²SCAN, and a calculation can end in one that is up to 0.1 eV per atom above the lowest, with another gap and another ranking of the magnetic orders.", "The moments on uranium and neptunium are the spins alone, without the orbital moment, which opposes the spin and is usually as large or larger. The real moments on uranium and neptunium, and their order, may be quite different, or they may vanish.", "Uranium and neptunium have no stable isotopes, so this crystal is radioactive.", "r²SCAN+rVV10 can choose the wrong magnetic order, or give one to a crystal that really has none."], "caution": "Some of these results are doubtful; see the notes after them.", "values": {"formation_energy_eV_per_atom": -1.884, "energy_above_hull_meV_per_atom": 41, "cohesive_energy_eV_per_atom": 5.17, "band_gap_eV": 0.52, "gap_is_direct": false, "least_direct_gap_eV": 0.6, "density_g_per_cm3": 5.09, "volume_Å3_per_atom": 29.13, "magnetic_order": "ferrimagnetic", "kind_of_order_is_decided_in_this_method": false, "net_moment_μB_per_formula_unit": 2.0, "dimensions_of_bonding": 3, "is_polar": false, "nearest_neighbours_Å": {"U–S": 2.7, "Np–S": 2.79, "K–S": 3.21}, "neighbours": {"K": "6 S (4 at 3.21 and 2 at 3.24 Å) [KS₆ octahedron, angles 76 to 102°]", "U": "6 S (2 at 2.70 and 4 at 2.76 Å) [US₆ octahedron, angles 85 to 95°]", "Np": "6 S (2 at 2.79 and 4 at 2.82 Å) [NpS₆ octahedron, angles 83 to 96°]", "S1": "1 U at 2.70 Å, 2 Np at 2.82 Å and 2 K at 3.21 Å", "S2": "1 U at 2.76 Å, 2 Np at 2.79 and 2.82 Å and 2 K at 3.21 and 3.24 Å"}, "lowest_mixture_of_other_formulas": [{"formula": "KNpS2", "space_group": "R-3m", "share_of_atoms": 0.364, "formation_energy_eV_per_atom": -1.941, "structure_is_from": "Alexandria"}, {"formula": "UNp2S5", "space_group": "Pnma", "share_of_atoms": 0.364, "formation_energy_eV_per_atom": -2.042, "structure_is_by_analogy": true}, {"formula": "K2US3", "space_group": "C2/m", "share_of_atoms": 0.273, "formation_energy_eV_per_atom": -1.746, "structure_is_by_analogy": true}], "energy_above_that_mixture_meV_per_atom": 41}, "structure": {"cell": {"a": 7.103, "b": 12.311, "c": 7.703, "beta": 107.95}, "sites": [["K", "4g", 0, 0.1687, 0], ["U", "2c", 0, 0, 0.5], ["Np", "4h", 0, 0.3337, 0.5], ["S", "4i", 0.2527, 0, 0.3004], ["S", "8j", 0.2287, 0.1647, 0.7004]], "relaxed_in": "r²SCAN+rVV10", "before_relaxation": {"source": "a calculated one from the Alexandria database", "space_group": "C2/m", "cell": {"a": 6.991, "b": 12.088, "c": 7.863, "beta": 107.25}, "sites": [["K", "4g", 0, 0.1677, 0], ["U", "2c", 0, 0, 0.5], ["Np", "4h", 0, 0.3344, 0.5], ["S", "4i", 0.2619, 0, 0.3054], ["S", "8j", 0.2282, 0.1659, 0.6936]]}}, "notes_on_the_results": {"notes": ["Through its 6 S, U shares edges with 6 Np. Through its 6 S, Np shares edges with 3 U and 3 Np. That count leaves out K.", "The magnetic order is undecided, since most of the net moment is that of U spins, alone or in chains or layers, on which the other spins' couplings largely cancel, and no order was obtained that differs only in that these alternate.", "The band gap is indirect, from Γ to the zone-boundary point k = (0, 1, 0). Both edges of the gap belong to the majority spin. The least direct gap within one spin lies at the zone-boundary point k = (0, 1, 0). r²SCAN puts the filled 5f levels of uranium and neptunium too high and the empty ones too low, so the real gap may be much wider than r²SCAN's. Here k is in the reciprocal axes of the conventional cell.", "Its bands and formation energy have no values with spin–orbit coupling, since the further runs for that didn't find the crystal's gap again, even without the coupling. In r²SCAN+rVV10 their gaps are 0.18 eV with it and 0.44 eV without it, on their own k-mesh."]}, "run_times": {"relaxation_and_ground_state": ["The learned potential PET-OMat, first guess at the structure, which DFT may not use (11 atoms): 19 s on 4 vCPUs (AMD EPYC).", "r²SCAN+rVV10 single point (11 atoms, 30 k-points, spin-polarised): 2.8 min on 4 vCPUs (Intel Xeon).", "r²SCAN+rVV10 single point, 20 runs (spin-polarised): from 56 s (11 atoms, 128 k-points, light settings) to 13 min (22 atoms, 72 k-points, light settings) on 16 vCPUs, summing to 77 min.", "r²SCAN+rVV10 relaxation, 3 runs (spin-polarised, 6 steps): from 6.8 min (11 atoms, 135 k-points) to 8.9 min (22 atoms, 30 k-points) on 16 vCPUs (Intel Xeon), summing to 23 min.", "r²SCAN+rVV10 single point, with its SCF unconverged (22 atoms, 72 k-points, spin-polarised, light settings): 12 min on 16 vCPUs (Intel Xeon).", "r²SCAN+rVV10 single point with band energies, 3 runs (11 atoms, spin-polarised): from 2.7 min (36 k-points, bands at 16 k-points) to 13 min (160 k-points, bands at 130 k-points) on 16 vCPUs (Intel Xeon), summing to 23 min.", "r²SCAN+rVV10+SOC single point with band energies, 2 runs (11 atoms, 36 k-points): 19 min (bands at 16 k-points) and 36 min (with a search for the band edges over many further k-points) on 16 vCPUs (Intel Xeon).", "Together these used 51 vCPU-hours."]}}